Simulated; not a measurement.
{"formula": "SmFeO3", "space_group": "Pnma", "property": "the paramagnet's gap, local moments and mass enhancement, from its d electrons' repulsion", "method": {"name": "DFT+DMFT, starting from the crystal as relaxed in r²SCAN+U (U = 2.5 eV on Fe)", "program": "w2dynamics 1.1.5; Quantum ESPRESSO 7.5; TRIQS 4.0.2", "settings": {"double_counting": "following", "bands": "pbesol", "kelvin": 600, "anion_u": true}, "run_in": "PBEsol+DMFT at 600 K", "by_quantity": ["band gap: PBEsol+DMFT at 600 K, paramagnetic"], "in_general": "Dynamical mean-field theory solves open d shells' density–density repulsion by quantum Monte Carlo, without magnetic order, spin–orbit coupling or correlations between atoms. It starts from DFT, with a fixed U lowering anions' p levels. U is from linear response (±0.5 eV), and J 70% of the atom's. Gaps are mostly within 1 eV of measurement (Fe₂O₃'s is nearly doubled), γ within about threefold. Some Mott insulators stay metallic. This calculation starts from PBEsol's bands. In our tests its gaps on r²SCAN's and PBEsol's bands differed by up to about 0.8 eV, either way. On r²SCAN's its γ was lower in 9 of 10 metals, typically by 15%, and so further below measurement in 8. On r²SCAN's bands over a third of the high-spin oxides of Mn, Fe and Co didn't settle, and so got no values. On PBEsol's, the fluoride MnF₂'s gap is 2 to 4 eV too narrow. Quantum ESPRESSO gives the bands and U. TRIQS gives the orbitals and lattice sums, and w2dynamics the Monte Carlo, which TRIQS repeats. Our own scripts run the loop, fit the self-energy, and derive gaps, masses and γ.", "caveats": ["A broad band may give none, though it holds many states. The gap is found from a self-energy that is continued from imaginary frequencies, so gaps that differ by under about 0.4 eV may differ only by noise.", "Hund's coupling, the double counting and the use of a U on anions were chosen here to suit measured gaps, masses and heat capacities, perhaps including this crystal's.", "Our PAW files hold the 4f electrons of Sm in the core, as those of a trivalent ion, so its 4f moments and levels are left out unless a method treats that shell by name."]}, "structure": {"cell": {"a": 5.626, "b": 7.716, "c": 5.384}, "sites": [["Sm", "4c", 0.061, 0.25, 0.5157], ["Fe", "4a", 0, 0, 0], ["O", "4c", 0.4697, 0.25, 0.4024], ["O", "8d", 0.2012, 0.5512, 0.3]], "relaxed_in": "r²SCAN+U (U = 2.5 eV on Fe)", "starting_structure": "a measured one from the Crystallography Open Database"}, "values": {"paramagnet's_state_by_DMFT_(insulator_semimetal_bad_metal_damped_metal_or_Fermi_liquid)": "insulator", "paramagnet's_gap_by_DMFT_in_eV": 3.1, "magnetic_ions'_share_of_the_states_at_the_poorer_edge_of_the_gap_by_DMFT_taken_as_0_if_there_is_no_gap_or_a_wide_band_sets_it_in_%": 40, "mass_enhancement_by_DMFT": null, "electronic_heat_capacity_coefficient_γ_by_DMFT_per_formula_unit_in_mJ/(mol_K²)": null, "paramagnet's_largest_lasting_local_moment_along_one_axis_by_DMFT_in_μB": 4.7, "largest_instantaneous_local_moment_along_one_axis_by_DMFT_in_μB": 4.68}, "notes_on_the_results": {"notes": ["The paramagnet is an insulator, with a gap of 3.1 eV, where the bands have none. In their nearest 0.5 eV, the main bodies of states are 40% Fe d on the filled side and 92% Fe d on the empty one.", "Fe's d shell holds 5.31 electrons with its share of the bonds (6.16 in the bands), and that number fluctuates by ±0.52. Electrons in each orbital, lowest level first: t₂g 1.03; t₂g 1.03; t₂g 1.03; eg 1.11; eg 1.11.", "Fe's moment is 4.68 μB at any instant, as a root mean square along one axis, and 4.65 μB of that lasts rather than being screened. Its d states peak at about −2.5, +2.0 and +2.6 eV from the middle of the gap. Peaks that lie over 1 eV away are rough, and may merge. A broad band may give none, though it holds many states. The gap is found from a self-energy that is continued from imaginary frequencies, so gaps that differ by under about 0.4 eV may differ only by noise."]}, "run_times": {"this_calculation": ["Quantum ESPRESSO, DFPT@PBEsol linear-response Hubbard U with its ground state (20 atoms, 1 perturbed atom, coarse k- and q-meshes): 26 min on 16 vCPUs (Intel Xeon)."]}}